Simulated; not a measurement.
{"property": "hyperfine couplings of a paramagnetic defect, as ESR and ENDOR would see them", "host": "4H-SiC", "formula": "SiC", "defect": "As on a site of Si next to an interstitial N", "symbol": "As_Si–N_i", "charge": 1, "spin_S": "1/2", "lies_on": "the quasi-cubic site of Si", "method": "Every coupling is calculated by DFT, and not measured, in the plane-wave PAW program VASP 6.6.1 (a patched build), with the tensors as in Szász, Hornos, Marsman and Gali (Phys. Rev. B 88, 075202). Each is under its method's name: the screened hybrid HSE06; DD-PBE0, an unscreened hybrid with a share of 1/ε∞ = 0.151 of exact exchange (with ε∞ from r²SCAN in our DFT code); the meta-GGA r²SCAN; or the GGA PBEsol. With less exact exchange a trapped carrier tends to spread further. The cell has 160 sites, on r²SCAN's lattice from our DFT code, with the Γ point alone, a cutoff of 400 eV and the PAW files As_GW, C, N and Si_GW. The starting structure and the spin came from an earlier search over sites, shapes and spins, in r²SCAN and HSE06 in our DFT code. HSE06 relaxed it at that spin, aiming at forces under 0.05 eV/Å. Each method was then made self-consistent at that one structure and spin, from HSE06's orbitals. To show the one k-point's error, which is probably smaller in the hybrids, PBEsol was also run on a 2×2×2 Monkhorst–Pack mesh. The contact term includes VASP's perturbative term for the core's polarisation at C and N, which VASP finds with a GGA's potential in every method. It leaves out the frozen core's polarisation at As and Si. The calculation is scalar-relativistic, with no spin–orbit coupling, and so has no g shift and no orbital term. It has no vibrations either. Nuclear spins, moments and abundances are from EasySpin's table, after Stone (IAEA INDC(NDS)-0658 and 0650).", "lab_check": "For nuclei other than transition-metal guests' own, the method passed its check against 73 measured couplings of 45 centres: HSE06's median error in a coupling's size was 7%, with 65 within 30%. DD-PBE0's was 7%, r²SCAN's 10% and PBEsol's 19%. HSE06's median error in 16 measured quadrupole couplings' sizes was 8%, and 58 of 71 centres had the point group of their source's model. Signs weren't checked, and many of the measured values were read from abstracts or from others' tables. Another 8 measured centres have no finished calculation.", "known_error": "In tests in HSE06 on a few centres, the largest coupling of the atom with the most spin changed by up to 7% in a cell twice as large (5 centres, in SiC, AlN, Si₃N₄ and HfO₂), by up to 3% with a higher cutoff and finer grids (9 centres), and by under 1% when relaxed further (10). In the first two of those tests, weaker couplings changed by up to 11% and 6%. All of those were at the Γ point. For five more centres in smaller cells of InGaZnO₄, In₂O₃ and ZnO, three of them at a mean-value point, the higher cutoff and finer grids changed none by over 4%. In narrower gaps the spin reaches further, and the errors are larger: for Se⁺ in Si, in PBEsol, 512 sites on a mesh changed the nearest Si's coupling by about 20%, and a weaker one by over a factor of two. Each PAW file was tested on a few small radicals or free ions, against all-electron X2C in PySCF in the same functional, with the coupling's operator by our own code. Each isotope below has VASP's error in a for the worst test with s-like spin, and for the worst with pure p or d spin, whose a comes from polarisation alone, where there was such a test. Those errors are percentages of the all-electron HSE06 value, and a positive one lies on the side away from zero. With p or d spin, much of r²SCAN's and PBEsol's difference from HSE06 in a is this error in the core's treatment, so b and the atoms' spins compare the functionals more fairly. The field gradients weren't tested in that way. Quadrupole couplings of B, Zn, Ga, Ge and In may be somewhat off. Searching 61 defects again, with three times the random moves, found a lower state at 7 of their 183 stable charges (4%).", "definitions": "Couplings are for H = S·A·I, with the state's whole spin S, and include the sign of the isotope's magnetic moment. The isotropic part a is the contact term. The axial part b is half of the dipolar principal value of largest size, so an axial tensor has a + 2b along its axis and a − b across it. At g = 2, 28.0 MHz splits a line by 1 mT. Vzz is the electric field gradient's principal value of largest size, and η is |Vxx − Vyy|/|Vzz|. In the methods other than HSE06, b and Vzz are from the principal values whose axes lie nearest to HSE06's. An atom's spin is the net spin, in electrons, of all the space that is nearer to it than to any other atom, so a vacancy's is shared among its neighbours. The parts by angular momentum are those within its PAW sphere, which misses much of a diffuse orbital and can take in some of a neighbour's. Places are in Å from the defect's middle. They and the axes are in the Cartesian frame of the primitive cell below. A small v is a vacancy.", "structure_in_HSE06": {"in_words": "One N lies 0.77 Å from a 4-fold site of C, with 1 C at 1.35 Å and 2 Si at 1.70 to 1.72 Å. One As lies on a 4-fold site of Si, with 4 C at 1.84 to 1.92 Å. Those two atoms are 2.66 Å apart. Of the host's other atoms, these have drawn apart: Si–C from 1.90 to 2.48 Å and C–Si from 1.88 to 2.52 Å.", "atoms_as_element_x_y_z_spin": ["N 0.83 0.84 -0.60 0.08", "As -0.83 -0.84 0.60 0.00", "C 0.86 -0.27 0.16 0.67", "Si 0.83 0.37 -2.24 0.03", "Si 0.84 2.24 0.41 0.02", "C -0.76 -2.59 -0.14 0.03", "C -0.75 -0.72 2.50 0.03", "C -2.25 0.22 -0.13 0.00", "C 0.83 2.13 -2.79 0.02"]}, "spin_on_all_atoms_by_element": {"HSE06": {"As": 0.0, "C": 0.83, "N": 0.08, "Si": 0.1}, "DD-PBE0": {"As": 0.0, "C": 0.81, "N": 0.08, "Si": 0.1}, "r²SCAN": {"As": 0.0, "C": 0.83, "N": 0.08, "Si": 0.09}, "PBEsol": {"As": 0.01, "C": 0.79, "N": 0.09, "Si": 0.12}, "PBEsol on the mesh": {"As": 0.01, "C": 0.79, "N": 0.09, "Si": 0.12}}, "isotopes": {"⁷⁵As": {"I": "3/2", "γ/2π_MHz/T": 7.315, "Q_barn": 0.314, "natural_abundance_percent": 100.0, "tests_on_radicals": {"with s-like spin": {"all_electron_a_in_HSE06_MHz": 1127, "VASP's_error_percent": {"HSE06": 2, "r²SCAN": -3, "PBEsol": 3}}, "with pure p spin": {"all_electron_a_in_HSE06_MHz": -25.0, "VASP's_error_percent": {"HSE06": 43, "r²SCAN": 218, "PBEsol": -30}}, "VASP's_error_in_b_in_HSE06_percent": 1}}, "¹⁴N": {"I": "1", "γ/2π_MHz/T": 3.078, "Q_barn": 0.02044, "natural_abundance_percent": 99.632, "tests_on_radicals": {"with s-like spin": {"all_electron_a_in_HSE06_MHz": 127, "VASP's_error_percent": {"HSE06": 2, "r²SCAN": 13, "PBEsol": 5}}, "with pure p spin": {"all_electron_a_in_HSE06_MHz": 26.2, "VASP's_error_percent": {"HSE06": 6, "r²SCAN": 67, "PBEsol": 22}}, "VASP's_error_in_b_in_HSE06_percent": 3}}, "¹³C": {"I": "1/2", "γ/2π_MHz/T": 10.708, "natural_abundance_percent": 1.07, "tests_on_radicals": {"with s-like spin": {"all_electron_a_in_HSE06_MHz": 288, "VASP's_error_percent": {"HSE06": 1, "r²SCAN": 9, "PBEsol": 5}}, "with pure p spin": {"all_electron_a_in_HSE06_MHz": 83.2, "VASP's_error_percent": {"HSE06": 5, "r²SCAN": 40, "PBEsol": 19}}, "VASP's_error_in_b_in_HSE06_percent": 3}}, "²⁹Si": {"I": "1/2", "γ/2π_MHz/T": -8.465, "natural_abundance_percent": 4.6832, "tests_on_radicals": {"with s-like spin": {"all_electron_a_in_HSE06_MHz": -416, "VASP's_error_percent": {"HSE06": 1, "r²SCAN": -5, "PBEsol": 2}}, "with pure p spin": {"all_electron_a_in_HSE06_MHz": -145, "VASP's_error_percent": {"HSE06": 3, "r²SCAN": -15, "PBEsol": 8}}, "VASP's_error_in_b_in_HSE06_percent": -1}}}, "about_the_shells": "No symmetry was imposed on the runs. The approximate point group has those of the crystal's operations that keep the nearby atoms within 0.07 Å (0.2 Å in a flexible network, if its bonds match), and the main spins and their couplings within 15%, in HSE06 or on a mesh if one was run. Spins and tensors are averaged over it, since the supercell and its k-point often have less symmetry than the defect. Where they split like nuclei by more than that, the group found is too low. A shell is the nuclei of one element that lie about as far from the defect's middle and whose principal values match within about 5% of the largest, by symmetry or by chance. Its values are their mean, and its place, neighbours and axis are those of one of them. Only the defect's own atoms, those with the most spin and the most strongly coupled are given, and none that lies nearly as close to the defect's image in the next cell. The values are for one frozen structure, whose spin can be gathered on fewer atoms than ESR finds. A real centre that hops or tunnels between like distortions shows their average, and one on another of the host's sites may differ.", "approximate_point_group": "C1", "shells": [{"nucleus": "⁷⁵As", "count": 1, "role": "the defect's own", "place_Å": "-0.83 -0.84 0.60", "from_the_nearest_atom_with_the_most_spin_Å": 1.84, "neighbours": "4 C at 1.84 to 1.92 Å", "spin_on_each_atom": {"HSE06": -0.001, "DD-PBE0": 0.001, "r²SCAN": -0.004, "PBEsol": 0.005, "PBEsol on the mesh": 0.006}, "spin_in_its_sphere_in_HSE06": {"s": -0.004, "p": -0.018, "d": 0.013}, "isotropic_a_MHz": {"HSE06": -78.8, "DD-PBE0": -69.3, "r²SCAN": -69.2, "PBEsol": -58.6, "PBEsol on the mesh": -56.9}, "axial_b_MHz": {"HSE06": -5.79, "DD-PBE0": -5.23, "r²SCAN": -6.28, "PBEsol": -4.42, "PBEsol on the mesh": -4.28}, "principal_values_in_HSE06_MHz": [-90.3, -74.4, -71.6], "axis_of_b_in_HSE06": "0.87 0.40 -0.30", "quadrupole_coupling_eQVzz/h_MHz": {"HSE06": -38.5, "DD-PBE0": -39.1, "r²SCAN": -41.4, "PBEsol": -39.8, "PBEsol on the mesh": -41.2}, "η_in_HSE06": 0.65}, {"nucleus": "¹⁴N", "count": 1, "role": "the defect's own", "place_Å": "0.83 0.84 -0.60", "from_the_nearest_atom_with_the_most_spin_Å": 1.35, "neighbours": "1 C at 1.35 Å and 2 Si at 1.70 to 1.72 Å", "spin_on_each_atom": {"HSE06": 0.078, "DD-PBE0": 0.08, "r²SCAN": 0.076, "PBEsol": 0.085, "PBEsol on the mesh": 0.086}, "spin_in_its_sphere_in_HSE06": {"p": 0.046}, "isotropic_a_MHz": {"HSE06": -2.23, "DD-PBE0": -2.23, "r²SCAN": 2.52, "PBEsol": -2.27, "PBEsol on the mesh": -2.32}, "core's_part_of_a_in_HSE06_MHz": -3.96, "axial_b_MHz": {"HSE06": 5.05, "DD-PBE0": 5.05, "r²SCAN": 4.87, "PBEsol": 5.01, "PBEsol on the mesh": 5.12}, "principal_values_in_HSE06_MHz": [7.87, -7.44, -7.11], "axis_of_b_in_HSE06": "0.05 0.57 0.82", "quadrupole_coupling_eQVzz/h_MHz": {"HSE06": -3.43, "DD-PBE0": -3.38, "r²SCAN": -3.39, "PBEsol": -3.13, "PBEsol on the mesh": -3.15}, "η_in_HSE06": 0.25}, {"nucleus": "¹³C", "count": 1, "role": "the one with the most spin in HSE06", "place_Å": "0.86 -0.27 0.16", "neighbours": "1 N at 1.35 Å, 1 Si at 1.80 Å and 1 As at 1.84 Å", "spin_on_each_atom": {"HSE06": 0.67, "DD-PBE0": 0.651, "r²SCAN": 0.671, "PBEsol": 0.599, "PBEsol on the mesh": 0.596}, "spin_in_its_sphere_in_HSE06": {"s": 0.023, "p": 0.358}, "isotropic_a_MHz": {"HSE06": 76.3, "DD-PBE0": 67.0, "r²SCAN": 128, "PBEsol": 51.8, "PBEsol on the mesh": 52.3}, "core's_part_of_a_in_HSE06_MHz": -77.3, "axial_b_MHz": {"HSE06": 66.0, "DD-PBE0": 64.8, "r²SCAN": 68.9, "PBEsol": 58.9, "PBEsol on the mesh": 58.7}, "principal_values_in_HSE06_MHz": [208, 11.6, 8.9], "axis_of_b_in_HSE06": "0.01 0.57 0.82"}, {"nucleus": "²⁹Si", "count": 2, "place_Å": "0.84 2.24 0.41", "from_the_nearest_atom_with_the_most_spin_Å": 2.52, "neighbours": "1 N at 1.72 Å and 3 C at 1.84 to 1.91 Å", "spin_on_each_atom": {"HSE06": 0.024, "DD-PBE0": 0.025, "r²SCAN": 0.024, "PBEsol": 0.027, "PBEsol on the mesh": 0.026}, "spin_in_its_sphere_in_HSE06": {"s": 0.008, "p": 0.011, "d": 0.007}, "isotropic_a_MHz": {"HSE06": -72.1, "DD-PBE0": -72.6, "r²SCAN": -76.3, "PBEsol": -74.0, "PBEsol on the mesh": -68.8}, "axial_b_MHz": {"HSE06": -5.12, "DD-PBE0": -5.14, "r²SCAN": -5.02, "PBEsol": -5.04, "PBEsol on the mesh": -5.11}, "principal_values_in_HSE06_MHz": [-82.3, -67.3, -66.5], "axis_of_b_in_HSE06": "0.04 0.89 0.45"}, {"nucleus": "²⁹Si", "count": 1, "place_Å": "2.50 -0.84 0.61", "from_the_nearest_atom_with_the_most_spin_Å": 1.8, "neighbours": "4 C at 1.80 to 1.88 Å", "spin_on_each_atom": {"HSE06": 0.006, "DD-PBE0": 0.007, "r²SCAN": 0.002, "PBEsol": 0.011, "PBEsol on the mesh": 0.01}, "spin_in_its_sphere_in_HSE06": {"s": -0.004, "p": -0.011, "d": 0.012}, "isotropic_a_MHz": {"HSE06": 31.8, "DD-PBE0": 28.8, "r²SCAN": 33.4, "PBEsol": 22.5, "PBEsol on the mesh": 22.1}, "axial_b_MHz": {"HSE06": 1.09, "DD-PBE0": 0.94, "r²SCAN": 1.31, "PBEsol": 0.66, "PBEsol on the mesh": 0.76}, "principal_values_in_HSE06_MHz": [33.9, 31.0, 30.3], "axis_of_b_in_HSE06": "0.89 -0.37 0.28"}, {"nucleus": "¹³C", "count": 1, "place_Å": "2.41 -0.71 2.46", "from_the_nearest_atom_with_the_most_spin_Å": 2.81, "neighbours": "4 Si at 1.86 to 1.89 Å", "spin_on_each_atom": {"HSE06": 0.027, "DD-PBE0": 0.028, "r²SCAN": 0.028, "PBEsol": 0.032, "PBEsol on the mesh": 0.028}, "spin_in_its_sphere_in_HSE06": {"s": 0.003, "p": 0.014}, "isotropic_a_MHz": {"HSE06": 16.8, "DD-PBE0": 16.6, "r²SCAN": 18.6, "PBEsol": 16.3, "PBEsol on the mesh": 14.1}, "core's_part_of_a_in_HSE06_MHz": -2.65, "axial_b_MHz": {"HSE06": 3.05, "DD-PBE0": 3.16, "r²SCAN": 3.23, "PBEsol": 3.48, "PBEsol on the mesh": 3.07}, "principal_values_in_HSE06_MHz": [22.9, 13.9, 13.7], "axis_of_b_in_HSE06": "0.33 -0.16 0.93"}, {"nucleus": "¹³C", "count": 1, "place_Å": "2.41 -2.54 -0.13", "from_the_nearest_atom_with_the_most_spin_Å": 2.76, "neighbours": "4 Si at 1.85 to 1.90 Å", "spin_on_each_atom": {"HSE06": 0.024, "DD-PBE0": 0.025, "r²SCAN": 0.025, "PBEsol": 0.027, "PBEsol on the mesh": 0.032}, "spin_in_its_sphere_in_HSE06": {"s": 0.003, "p": 0.011}, "isotropic_a_MHz": {"HSE06": 16.5, "DD-PBE0": 16.0, "r²SCAN": 17.3, "PBEsol": 14.8, "PBEsol on the mesh": 16.5}, "core's_part_of_a_in_HSE06_MHz": -2.02, "axial_b_MHz": {"HSE06": 2.62, "DD-PBE0": 2.68, "r²SCAN": 2.76, "PBEsol": 2.78, "PBEsol on the mesh": 3.45}, "principal_values_in_HSE06_MHz": [21.7, 13.9, 13.8], "axis_of_b_in_HSE06": "-0.40 0.92 0.04"}, {"nucleus": "¹³C", "count": 1, "place_Å": "-0.76 -2.59 -0.14", "from_the_nearest_atom_with_the_most_spin_Å": 2.84, "neighbours": "3 Si at 1.87 to 1.92 Å and 1 As at 1.89 Å", "spin_on_each_atom": {"HSE06": 0.026, "DD-PBE0": 0.026, "r²SCAN": 0.027, "PBEsol": 0.028, "PBEsol on the mesh": 0.026}, "spin_in_its_sphere_in_HSE06": {"s": 0.002, "p": 0.014}, "isotropic_a_MHz": {"HSE06": 13.4, "DD-PBE0": 13.1, "r²SCAN": 15.3, "PBEsol": 12.8, "PBEsol on the mesh": 12.3}, "core's_part_of_a_in_HSE06_MHz": -2.59, "axial_b_MHz": {"HSE06": 3.0, "DD-PBE0": 3.03, "r²SCAN": 3.12, "PBEsol": 3.08, "PBEsol on the mesh": 2.88}, "principal_values_in_HSE06_MHz": [19.4, 10.5, 10.3], "axis_of_b_in_HSE06": "0.34 0.94 0.04"}], "agreement_between_methods": {"about": "Each is against HSE06. The overlap is 1 − Σ|s − s′|/Σ(|s| + |s′|) over all atoms, and is 1 where their spins are the same. The counts and the mean are over the shells above that have a principal value of 5 MHz or more in HSE06, and the mean is of the changes' sizes, in the principal value whose axis lies nearest to that of HSE06's largest.", "DD-PBE0": {"overlap_of_the_atoms'_spins": 0.98, "shells_with_the_same_sign_of_a": "8 of 8", "same_strongest_shell": true, "mean_change_in_the_largest_principal_value_percent": 4}, "r²SCAN": {"overlap_of_the_atoms'_spins": 0.99, "shells_with_the_same_sign_of_a": "7 of 8", "same_strongest_shell": true, "mean_change_in_the_largest_principal_value_percent": 16}, "PBEsol": {"overlap_of_the_atoms'_spins": 0.93, "shells_with_the_same_sign_of_a": "8 of 8", "same_strongest_shell": true, "mean_change_in_the_largest_principal_value_percent": 11}}, "host_crystal": {"space_group": "P6_3mc", "primitive_cell_Å": ["3.0779 0.0000 0.0000", "-1.5390 2.6655 0.0000", "0.0000 0.0000 10.0772"], "supercell_matrix": [[0, 4, 0], [2, -1, -1], [-5, -2, 0]], "nearest_image_Å": 12.3}, "run_times": ["a rough start in PBEsol or PBEsol+U, an HSE06 relaxation, and the couplings in HSE06 and then in the three other methods, and in PBEsol on a mesh, in VASP (161 atoms): 5,095 s on 16 vCPUs (AMD EPYC)."]}